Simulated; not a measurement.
{"material": "amorphous SiO₂/largely crystalline HfO₂ with an oxide layer of 50% Ag and 50% Lu, at 10.9×10¹⁴ cations/cm²", "family": "thinner and thicker dipole layers between amorphous silica and largely crystalline hafnia", "design": {"dopant": "Lu", "codopant": "Ag", "share": 50, "cations": 12}, "added_cations_1e14_per_cm2": {"Ag": 5.44, "Lu": 5.44}, "method": "Learned potentials made this structure. NEP89 quenched the two films, and PET-MAD relaxed them, and then, with every mass set to 25 u, melted the middle of the stack at 5000 K, held it at 3200 K for 4.5 ps, cooled it to 1400 K in 9 ps and then to 100 K, and relaxed it. r²SCAN at 500 eV (PAW, Γ point, dipole correction) then relaxed it for up to 12 steps, towards 0.12 eV/Å. Atoms tagged 0 stayed where the potentials put them, and those tagged 2 moved as one body. The undoped stacks' and crystalline oxides' values were calculated beforehand in the DFT code, with the same PAW files. A threshold shift is the vacuum step of a blank, which is the same stack with a layer of HfO₂, less this stack's. The blank's layer has as many cations as this one. What HSE06 adds to the blank is taken from a blank with eight. No cell was tested for whether bonds still join the silica to the hafnia.", "check_against_measurements": "At this dose the method failed its check. With La, Al and Y, mean shifts from the blank were 0.37 V off, where predicting no shift gives 0.29, though the three came out in the measured order. From the stack with no layer, which wasn't the check's zero, they were 0.20 V off. The measured values were interpolated or scaled from other doses, and the other elements and quantities are unchecked at this one. No measured shift was compared for Ag. No measured shift was compared for Lu.", "limits": "There is no silicon channel, gate metal or fixed charge, and the layer was put at the interface by hand. The potentials have no explicit long-range electrostatics. PET-MAD's energies favour large dipoles more than r²SCAN's do, so it probably exaggerates differences between layers. The slab's free faces can set its gap. The melt's height is fixed by an assumed volume for each oxide, which the added thickness mostly repeats.", "note": "This is one small glass. Its step scatters from glass to glass by 0.6 to 1.2 V, depending on the layer, so only the mean of many is a prediction. A state's shares are as the DFT code divides it among the atoms, and another division would give other shares.", "zero_of_the_shifts": "The blank only adds HfO₂ to HfO₂, which should shift nothing, yet its vacuum step lies 0.41 ± 0.05 V from that of the stack with no layer, for an unknown cause. So the zero of these shifts is unsure by about that much, and those from the blank were mostly more negative than the measured ones.", "threshold_shift_of_all_cells_V": {"mean": -1.001, "standard_error": 0.092, "cells": 122, "mean_from_the_stack_with_no_layer": -0.573}, "r2SCAN": {"vacuum_step_hafnia_less_silica_eV": 0.954, "slab_gap_eV": 1.527, "highest_filled_state_shares": {"Si": 0.0, "O": 0.52, "Hf": 0.01, "Lu": 0.03, "Ag": 0.43}, "lowest_empty_state_shares": {"Si": 0.06, "O": 0.41, "Hf": 0.0, "Lu": 0.01, "Ag": 0.52}, "threshold_shift_V": -2.0, "largest_force_left_eV_per_angstrom": 0.201, "dopants": {"Ag": {"effective_coordination_number": 3.15, "oxygen_bond_angstrom": 2.334, "share_of_its_oxygens_on_Si": 0.67, "share_of_its_oxygens_on_Hf": 0.28}, "Lu": {"effective_coordination_number": 5.27, "oxygen_bond_angstrom": 2.186, "share_of_its_oxygens_on_Si": 0.46, "share_of_its_oxygens_on_Hf": 0.58}}, "Si_O_Si_bridges": 41, "oxygens_on_one_Si": 14, "O_O_bonds": 0}, "structure_from_the_learned_potentials": {"cell_angstrom": [10.5, 10.5, 30.0], "elements": "Si O O Si Si Si Si O O Si Si O Si O O O O O O Si O O Si O O O O Si O Si O Si O O O O O O Si O O O Si O Si O Si Si O Si O Si Si O O Si O O O O O O O Si O Si O O O O O O O O O Hf Hf Hf O O O Hf O Hf O Hf O Hf Hf Hf O O O Hf O O Hf Hf O O Hf Hf O O O Hf O O Hf O O Hf O O O O O Hf Hf O O Hf O O Hf O O Hf Hf O O O O O O O O O O O Hf O O O O O O Lu Lu Ag Ag Ag O Lu O O Lu O Lu O O O Ag O O Lu Ag Ag", "tags": "000110000011010101110110011001011111011101001111100011011110010010101010121212222212222122112112112121211122111211212122112212222111211211211122111111111111111111111111", "positions_angstrom": [[0.76, 0.581, 5.966], [4.452, 4.374, 8.132], [8.65, 3.185, 6.855], [3.586, 3.85, 12.346], [8.632, 5.447, 9.951], [4.683, 7.5, 6.666], [5.706, 1.906, 6.059], [0.191, 9.733, 6.673], [2.17, 0.05, 5.314], [8.631, 1.666, 6.266], [5.086, 6.672, 16.516], [5.981, 0.781, 13.182], [9.533, 9.768, 7.816], [8.587, 0.175, 15.024], [4.379, 6.017, 6.053], [7.999, 4.467, 11.049], [1.183, 1.844, 6.892], [3.524, 8.666, 10.366], [5.733, 8.089, 17.088], [8.398, 4.32, 12.673], [5.341, 3.475, 5.794], [5.947, 10.227, 9.19], [5.888, 5.026, 14.068], [3.704, 10.429, 7.569], [3.813, 7.754, 8.022], [3.531, 6.858, 16.353], [9.594, 6.597, 10.44], [9.352, 4.511, 7.459], [2.787, 3.875, 6.156], [0.946, 5.407, 13.111], [4.206, 8.718, 5.675], [8.623, 6.685, 17.721], [10.004, 10.065, 9.327], [5.703, 6.342, 15.003], [0.984, 6.082, 14.526], [3.678, 10.3, 12.364], [7.197, 1.58, 5.516], [4.109, 0.737, 14.927], [3.284, 4.334, 9.295], [2.103, 4.303, 12.774], [8.646, 0.603, 7.509], [3.736, 3.739, 10.712], [1.56, 3.396, 7.103], [2.054, 3.38, 8.648], [2.912, 7.502, 9.355], [4.723, 4.865, 12.927], [0.425, 7.389, 10.868], [3.171, 10.232, 10.84], [1.301, 7.728, 9.509], [7.62, 7.162, 7.814], [9.89, 1.242, 5.273], [4.726, 0.668, 8.599], [4.363, 0.912, 13.355], [3.822, 2.357, 12.878], [8.622, 8.436, 7.811], [0.054, 10.214, 10.851], [7.372, 6.42, 9.3], [3.825, 0.935, 9.925], [8.166, 2.778, 13.047], [9.582, 4.357, 9.055], [0.354, 4.46, 6.824], [10.416, 8.758, 11.55], [4.675, 0.869, 5.339], [4.265, 4.461, 6.508], [7.384, 6.76, 18.852], [3.661, 10.243, 5.944], [3.022, 5.912, 9.638], [8.454, 5.859, 7.23], [1.228, 6.51, 11.915], [5.608, 1.663, 7.676], [7.352, 5.315, 13.377], [6.298, 7.531, 6.927], [2.276, 5.026, 20.826], [6.491, 1.56, 24.725], [6.262, 1.752, 17.104], [5.053, 1.559, 23.199], [0.824, 1.515, 19.389], [10.309, 5.055, 23.195], [6.165, 10.308, 22.912], [8.936, 5.054, 24.663], [3.64, 6.815, 22.719], [10.303, 1.559, 23.196], [7.488, 5.108, 20.841], [5.051, 8.561, 23.204], [3.638, 10.312, 22.716], [7.638, 10.308, 24.297], [8.898, 3.299, 22.711], [3.307, 6.813, 20.626], [7.641, 6.807, 24.297], [7.642, 3.304, 24.295], [5.604, 5.37, 17.375], [4.805, 6.85, 19.303], [3.68, 8.564, 24.677], [0.883, 4.972, 19.312], [1.966, 6.712, 18.962], [8.891, 6.809, 22.712], [3.404, 10.327, 20.593], [6.047, 1.549, 19.154], [1.239, 8.56, 24.724], [10.047, 5.064, 20.984], [2.388, 6.809, 24.301], [8.633, 3.34, 20.53], [6.174, 3.308, 22.904], [4.769, 3.321, 19.155], [7.517, 1.594, 20.632], [3.38, 3.235, 20.621], [0.925, 3.307, 22.904], [6.497, 5.055, 24.724], [10.328, 3.299, 16.593], [1.96, 3.213, 19.097], [0.889, 4.891, 17.227], [2.39, 3.307, 24.298], [9.842, 6.68, 18.883], [2.327, 8.559, 20.832], [0.918, 6.809, 22.911], [4.845, 8.688, 21.038], [0.916, 10.31, 22.91], [8.669, 6.818, 20.661], [2.386, 10.31, 24.301], [8.932, 8.559, 24.667], [2.25, 1.537, 20.944], [5.986, 8.6, 19.293], [3.681, 1.56, 24.673], [3.647, 3.306, 22.715], [5.903, 5.078, 19.485], [6.166, 6.81, 22.913], [1.245, 5.056, 24.724], [10.302, 8.56, 23.197], [5.058, 5.056, 23.2], [7.24, 10.247, 18.937], [5.993, 3.65, 14.911], [9.99, 8.497, 21.025], [8.888, 10.31, 22.71], [4.745, 5.031, 21.12], [0.408, 1.455, 17.247], [6.492, 8.558, 24.727], [4.808, 1.505, 20.99], [8.689, 8.049, 16.901], [1.239, 1.562, 24.725], [7.472, 8.492, 20.739], [8.579, 10.284, 20.556], [2.032, 10.422, 19.048], [3.685, 5.058, 24.669], [8.932, 1.554, 24.67], [4.734, 10.298, 18.974], [0.825, 8.699, 17.015], [1.619, 0.046, 10.73], [9.702, 9.984, 16.898], [7.028, 3.864, 16.844], [6.046, 8.208, 10.034], [8.543, 2.094, 10.356], [6.436, 0.349, 11.16], [8.569, 2.764, 15.773], [9.701, 1.592, 13.833], [9.919, 3.309, 18.925], [9.893, 10.303, 19.035], [6.793, 1.564, 15.051], [7.234, 3.474, 18.954], [0.883, 8.595, 19.25], [8.646, 5.296, 16.918], [9.817, 0.818, 11.741], [9.961, 4.726, 12.799], [7.053, 9.053, 15.543], [0.612, 2.684, 14.875], [10.015, 1.575, 21.007], [1.528, 6.766, 16.432], [4.318, 9.998, 16.747], [2.234, 1.244, 15.94]]}, "structure_after_r2SCAN": {"cell_angstrom": [10.5, 10.5, 30.0], "elements": "Si O O Si Si Si Si O O Si Si O Si O O O O O O Si O O Si O O O O Si O Si O Si O O O O O O Si O O O Si O Si O Si Si O Si O Si Si O O Si O O O O O O O Si O Si O O O O O O O O O Hf Hf Hf O O O Hf O Hf O Hf O Hf Hf Hf O O O Hf O O Hf Hf O O Hf Hf O O O Hf O O Hf O O Hf O O O O O Hf Hf O O Hf O O Hf O O Hf Hf O O O O O O O O O O O Hf O O O O O O Lu Lu Ag Ag Ag O Lu O O Lu O Lu O O O Ag O O Lu Ag Ag", "tags": "000110000011010101110110011001011111011101001111100011011110010010101010121212222212222122112112112121211122111211212122112212222111211211211122111111111111111111111111", "positions_angstrom": [[0.76, 0.581, 5.966], [4.452, 4.374, 8.132], [8.65, 3.185, 6.855], [3.582, 3.746, 12.324], [8.64, 5.481, 9.933], [4.683, 7.5, 6.666], [5.706, 1.906, 6.059], [0.191, 9.733, 6.673], [2.17, 0.05, 5.314], [8.631, 1.666, 6.266], [5.104, 6.44, 16.538], [6.009, 0.807, 13.057], [9.533, 9.768, 7.816], [8.51, -0.13, 15.023], [4.379, 6.017, 6.053], [7.976, 4.589, 11.062], [1.183, 1.844, 6.892], [3.538, 8.648, 10.36], [5.792, 7.834, 17.085], [8.461, 4.326, 12.646], [5.341, 3.475, 5.794], [5.935, 10.178, 9.123], [5.898, 4.785, 14.09], [3.704, 10.429, 7.569], [3.813, 7.754, 8.022], [3.547, 6.731, 16.421], [9.635, 6.638, 10.323], [9.352, 4.511, 7.459], [2.787, 3.875, 6.156], [1.007, 5.401, 13.046], [4.206, 8.718, 5.675], [8.678, 6.35, 17.701], [10.024, 10.044, 9.318], [5.639, 6.096, 15.007], [1.122, 6.064, 14.459], [3.691, 10.218, 12.369], [7.197, 1.58, 5.516], [4.291, 0.622, 14.909], [3.292, 4.318, 9.305], [2.102, 4.244, 12.696], [8.646, 0.603, 7.509], [3.765, 3.686, 10.688], [1.56, 3.396, 7.103], [2.054, 3.38, 8.648], [2.933, 7.485, 9.356], [4.767, 4.69, 12.905], [0.473, 7.368, 10.813], [3.179, 10.208, 10.849], [1.327, 7.721, 9.44], [7.62, 7.162, 7.814], [9.89, 1.242, 5.273], [4.726, 0.668, 8.599], [4.398, 0.855, 13.323], [3.721, 2.239, 12.84], [8.622, 8.436, 7.811], [0.074, 10.185, 10.849], [7.368, 6.444, 9.289], [3.852, 0.91, 9.94], [8.342, 2.754, 12.834], [9.582, 4.357, 9.055], [0.354, 4.46, 6.824], [10.482, 8.718, 11.527], [4.675, 0.869, 5.339], [4.265, 4.461, 6.508], [7.429, 6.446, 18.798], [3.661, 10.243, 5.944], [3.054, 5.899, 9.641], [8.454, 5.859, 7.23], [1.302, 6.478, 11.825], [5.608, 1.663, 7.676], [7.374, 5.167, 13.469], [6.298, 7.531, 6.927], [2.277, 4.743, 20.804], [6.485, 1.268, 24.702], [6.196, 1.511, 17.148], [5.047, 1.267, 23.176], [0.833, 1.232, 19.365], [10.302, 4.762, 23.172], [6.159, 10.016, 22.89], [8.93, 4.761, 24.64], [3.633, 6.522, 22.697], [10.297, 1.267, 23.173], [7.483, 4.828, 20.84], [5.044, 8.268, 23.182], [3.631, 10.02, 22.694], [7.632, 10.016, 24.274], [8.891, 3.007, 22.689], [3.331, 6.527, 20.605], [7.635, 6.515, 24.275], [7.635, 3.012, 24.272], [5.6, 5.099, 17.344], [4.831, 6.571, 19.276], [3.673, 8.272, 24.654], [0.903, 4.679, 19.302], [1.979, 6.424, 18.928], [8.885, 6.517, 22.69], [3.415, 10.033, 20.587], [6.03, 1.252, 19.176], [1.233, 8.267, 24.701], [10.05, 4.756, 20.951], [2.382, 6.517, 24.279], [8.636, 3.051, 20.515], [6.168, 3.015, 22.881], [4.784, 3.054, 19.155], [7.515, 1.307, 20.626], [3.381, 2.952, 20.604], [0.918, 3.015, 22.881], [6.49, 4.763, 24.702], [10.256, 3.058, 16.635], [1.975, 2.924, 19.071], [0.91, 4.589, 17.181], [2.384, 3.015, 24.276], [9.883, 6.36, 18.865], [2.325, 8.268, 20.827], [0.911, 6.517, 22.888], [4.841, 8.394, 21.011], [0.909, 10.018, 22.888], [8.664, 6.525, 20.643], [2.38, 10.018, 24.278], [8.925, 8.267, 24.645], [2.242, 1.242, 20.91], [5.985, 8.341, 19.25], [3.675, 1.267, 24.651], [3.64, 3.013, 22.693], [5.915, 4.794, 19.478], [6.16, 6.518, 22.891], [1.238, 4.764, 24.702], [10.296, 8.268, 23.174], [5.051, 4.764, 23.178], [7.251, 9.977, 18.914], [5.982, 3.38, 14.878], [9.984, 8.203, 21.002], [8.881, 10.018, 22.688], [4.74, 4.762, 21.095], [0.416, 1.185, 17.2], [6.485, 8.266, 24.704], [4.798, 1.219, 20.971], [8.84, 7.691, 16.852], [1.232, 1.27, 24.703], [7.471, 8.194, 20.687], [8.577, 9.996, 20.532], [2.05, 10.126, 19.014], [3.679, 4.766, 24.646], [8.925, 1.262, 24.647], [4.732, 10.01, 18.957], [0.96, 8.515, 16.98], [1.636, 0.037, 10.703], [9.753, 9.708, 16.869], [6.992, 3.565, 16.83], [6.035, 8.211, 10.131], [8.578, 2.134, 10.498], [6.45, 0.352, 11.076], [8.509, 2.445, 15.703], [9.58, 1.455, 13.924], [9.933, 3.013, 18.884], [9.903, 10.004, 19.0], [6.624, 1.147, 15.166], [7.258, 3.2, 18.94], [0.877, 8.291, 19.287], [8.69, 4.933, 16.916], [9.822, 0.732, 11.772], [9.98, 4.855, 12.743], [7.111, 8.744, 15.62], [0.574, 2.502, 14.892], [10.014, 1.286, 20.967], [1.54, 6.509, 16.468], [3.347, 9.337, 16.992], [2.344, 1.185, 15.83]]}, "run_times": ["melt and quench of 2 cells with the learned potential PET-MAD, 64 runs (168 atoms): 2,308 to 5,326 s each on 4 vCPUs (AMD EPYC, Intel Xeon).", "r²SCAN relaxation, 125 runs (168 atoms): 147 to 1,434 s each on 16 vCPUs (AMD EPYC, Intel Xeon).", "HSE06 single point, 4 runs (168 atoms): 546 to 1,213 s each on 16 vCPUs (AMD EPYC, Intel Xeon)."]}